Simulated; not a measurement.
{"formula": "In2AlSb3", "space_group": "I-4m2", "property": "point defect", "of": {"defect": "interstitial H"}, "method": {"name": "r²SCAN+rVV10 supercell at one k-point, searched from several starting structures in PBEsol, corrected for its size, and set against HSE06's band edges", "program": "VASP 6.6.1, with our DFT code for the band edges and the permittivity, and pydefect 0.10.1 for the correction", "known_error": "Hydrogen's levels were 0.07 eV from measured ones on average in eight semiconductors; formation energies were 0.5 eV off for Schottky and Frenkel pairs, nearly all in halides, and a like calculation of neutral oxygen vacancies was 0.8 eV off."}, "notes": ["Charges from +1 to −1 were calculated, in a supercell of 54 atoms whose images lie 13.6 Å apart. There, at one mean-value k-point, away from Γ, VASP relaxed twelve defect structures with PBEsol, and then, with r²SCAN+rVV10, the best at each charge that the defect held. A relaxation stops, often at its first step in the second functional, once it is predicted to gain under 4 meV more in the first or 8 meV in the second, and that gain is counted. One that runs out of steps may have up to 50 meV left. The size correction (after Kumagai and Oba) uses a static permittivity of 14.4 to 14.7 by axis.", "H₂ is taken as no richer than at 1000 K and 1 bar, and all else is at 0 K.", "Only its likeliest places were calculated, so a lower one may have been missed. Only the nearest neighbours are listed, so longer bonds may be left out.", "The remaining notes are on the crystal's structure and ground state.", "Without spin–orbit coupling, a narrow gap in r²SCAN+rVV10 of a compound of Sb, Te, Hg or Tl can be too wide as well as too narrow.", "With spin–orbit coupling a gap in r²SCAN+rVV10 is usually too narrow, so it needn't be nearer the real one than the gap without."], "values": {"host_band_gap_eV": 0.94, "stable_charges": [1, -1], "transition_levels": [{"charges": "+1/-1", "above_valence_band_eV": 0.37, "below_conduction_band_eV": 0.57}], "formation_energy_with_fermi_level_at_valence_band_top_eV": {"+1": 1.42, "-1": 2.15}, "formation_energy_with_fermi_level_in_mid_gap_eV": 1.68, "growth_for_these_energies": {"favours_the_defect": "most", "chemical_potentials_from_elements_at_0_K_eV": {"H": -0.71}, "in_equilibrium_with": ["H₂ gas at 1000 K and 1 bar"]}}, "structure": {"cell": {"a": 4.519, "c": 19.214}, "sites": [["In", "4e", 0, 0, 0.3365], ["Al", "2a", 0, 0, 0], ["Sb", "2c", 0, 0.5, 0.25], ["Sb", "4f", 0, 0.5, 0.5762]], "relaxed_in": "r²SCAN+rVV10", "starting_structure": "a calculated one, made by putting other elements into a structure from the Materials Project or the Crystallography Open Database and relaxing it with the learned potential PET-OMat"}, "ground_state": {"method": "r²SCAN+rVV10", "program": "our DFT code", "energy_above_hull_meV_per_atom": 8, "magnetic_order": "none"}, "notes_on_the_results": {"notes": ["Aligned by the mean electrostatic potential, HSE06's valence-band top lies 0.15 eV below r²SCAN+rVV10's, and its conduction-band bottom 0.10 eV above r²SCAN+rVV10's, whose gap is 0.69 eV with the supercell's settings. These values leave out spin–orbit coupling, which narrows the ground state's gap by 0.21 eV. Unless it is said below, a deep level stays put while those edges move, so its depth changes by that edge's shift.", "The level (+1/−1) takes more than one electron at once (negative U), and there the charge 0 lies 0.34 eV higher by a hydrogen-like estimate.", "At a charge of +1, it has 1 Sb at 1.76 Å and 1 In at 2.01 Å. At a charge of −1, it has 1 Al at 1.60 Å, and one Al atom has moved 1.0 Å towards it."]}, "run_times": {"this_property": ["Our DFT code, r²SCAN single point, 2 runs (6 atoms): 7 s (75 k-points) and 12 s (243 k-points) on 4 vCPUs (AMD EPYC).", "Our DFT code, r²SCAN single point with band energies, 3 runs (6 atoms, 147 k-points): from 7 s (bands at 4 k-points) to 18 s (bands at 65 k-points) on 4 vCPUs (AMD EPYC), summing to 33 s.", "Our DFT code, HSE06 single point (6 atoms, 72 k-points): 26 s on 16 vCPUs (AMD EPYC).", "Our DFT code, r²SCAN DFPT Γ-point phonons, permittivity and Born charges with their ground state (6 atoms, 243 k-points, further k-points of its own for the field's response): 49 s on 16 vCPUs (AMD EPYC).", "pydefect, finite-size charge corrections, 12 runs: 2 to 3 s each on 4 vCPUs, summing to 31 s.", "Its runs, timed or not, include those on the perfect crystal, and any on an element, but not those behind its hull of competing phases."]}}